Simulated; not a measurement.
{"formula": "V3Pd", "space_group": "Pm-3n", "property": "a calculation that gave no result", "of": {"calculation": "the spins' linear response", "settings": {"transition": "Néel", "functional": "r2SCAN"}}, "method": {"name": "the spins' linear response, for the crystal as relaxed in r²SCAN", "program": "dft"}, "notes": ["The remaining notes are on the crystal's structure and ground state.", "r²SCAN can give a metal moments that are too large, or that the real one lacks, and can choose the wrong order."], "caution": "The crystal's structure or ground state is in some doubt; see the notes after the results.", "structure": {"cell": {"a": 4.799}, "sites": [["V", "6c", 0.25, 0, 0.5], ["Pd", "2a", 0, 0, 0]], "relaxed_in": "r²SCAN", "starting_structure": "a measured one from the Crystallography Open Database"}, "ground_state": {"method": "r²SCAN", "program": "dft", "energy_above_hull_meV_per_atom": 4, "magnetic_order": "antiferromagnetic"}, "notes_on_the_results": {"notes": ["The calculation in r²SCAN gave no ordering temperature. The response couldn't be completed, as happens where a moment dies on the finer mesh or the state is unstable, so there are no values.", "The remaining notes are on the crystal's structure and ground state.", "Learned potentials relaxed some other structures of this formula and put them higher, and DFT didn't calculate them, so one may still be lower."]}, "run_times": {"this_calculation": ["r²SCAN single point (8 atoms, 128 k-points, spin-polarised, light settings): 18 s on 4 vCPUs (AMD EPYC).", "r²SCAN single point with exchange couplings, stopped by an error (8 atoms, 864 k-points, spin-polarised): 6.5 min on 16 vCPUs (AMD EPYC).", "Together these used 1.8 vCPU-hours."]}}